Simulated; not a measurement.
{"formula": "Na3Ba(O2)4", "space_group": "I4/mmm", "property": "electric field gradients and quadrupole couplings", "method": {"name": "r²SCAN", "program": "dft", "known_error": "In our tests on 74 crystals, none a known magnet or with a U, 83 quadrupole couplings lay typically 10% from the measured ones, but small ones can be far off, and in four salts with nearly degenerate d orbitals Fe's Mössbauer splittings were mostly 1.6 to 3 times too large."}, "notes": ["The gradients are for atoms at rest. Vzz is the tensor's principal value of largest size. A coupling is the size of eQVzz/h, for the isotope's tabulated quadrupole moment Q (Stone, IAEA, INDC(NDS)-0833, 2021). A site's number counts its element's sites in the structure's order.", "The gradients are those of the magnetic state, whose order, uneven filling of the orbitals or slight distortion can give a site a gradient or an asymmetry that the structure's symmetry forbids. Where it makes a site's atoms differ, the largest is given. An NQR line leaves out the hyperfine field of that order, which would split it.", "The remaining notes are on the crystal's structure and ground state.", "r²SCAN can give a metal moments that are too large, or that the real one lacks, and can choose the wrong order."], "caution": "Some of these results are doubtful; see the notes after them.", "values": {"sites": {"Na1": {"Vzz_1e21_V_per_m2": -0.21, "asymmetry": 0.0, "Vzz_axis": "along c", "isotope": "23Na", "quadrupole_coupling_size_MHz": 0.537, "highest_NQR_line_MHz": 0.269}, "Na2": {"Vzz_1e21_V_per_m2": 0.85, "asymmetry": 0.0, "Vzz_axis": "along c", "isotope": "23Na", "quadrupole_coupling_size_MHz": 2.13, "highest_NQR_line_MHz": 1.07}, "Ba": {"Vzz_1e21_V_per_m2": 6.65, "asymmetry": 0.0, "isotope": "137Ba", "quadrupole_coupling_size_MHz": 38.0, "highest_NQR_line_MHz": 19.0}, "O": {"Vzz_1e21_V_per_m2": 24.6, "asymmetry": 0.14, "isotope": "17O", "quadrupole_coupling_size_MHz": 15.3, "highest_NQR_line_MHz": 4.56}}}, "structure": {"cell": {"a": 6.369, "c": 8.315}, "sites": [["Na", "2a", 0, 0, 0], ["Na", "4d", 0, 0.5, 0.25], ["Ba", "2b", 0, 0, 0.5], ["O", "16m", 0.2388, 0.2388, 0.1683]], "relaxed_in": "r²SCAN", "starting_structure": "a calculated one from the Alexandria database"}, "ground_state": {"method": "r²SCAN", "program": "dft", "energy_above_hull_meV_per_atom": 49, "magnetic_order": "ferromagnetic"}, "notes_on_the_results": {"notes": ["At Ba and O, a coarser mesh of k-points may change the gradient by up to a quarter, or by 0.04 × 10²¹ V/m² where it is small.", "The remaining notes are on the crystal's structure and ground state.", "The crystal's O₂ or O₃ groups have unpaired electrons, which r²SCAN spreads into a band. The superoxides of K, Rb and Cs are really insulators (Kováčik et al., 2012, arXiv:1206.1423), and this crystal may well be one too."]}, "run_times": {"this_property": ["r²SCAN single point with electric field gradients, 2 runs (12 atoms, spin-polarised): 23 s (8×8×8 k-mesh) and 29 s (1,152 k-points) on 16 vCPUs (Intel Xeon)."]}}